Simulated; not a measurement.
{"formula": "Ag2PtIn", "space_group": "P4/mmm", "property": "plasma frequency and Fermi velocity", "method": {"name": "r²SCAN", "program": "The DFT code and BoltzTraP2 26.3.1", "known_error": "In our tests on 28 metals, its plasma frequencies missed the measured ones by 13% in the median and were mostly too high, most of all in the magnets Fe and FeSn, at 1.7 and 2.6 times the measured."}, "notes": ["BoltzTraP2 interpolated the bands from 648 irreducible k-points. The sums over the Fermi surface are at 300 K, without spin–orbit coupling. The plasma frequency is Drude's, unscreened. All electrons are taken to have one mean free path λ, which isn't calculated. Correlations that make electrons heavier are left out."], "values": {"plasma_frequency_eV": 7.18, "rms_fermi_velocity_1e5_m_per_s": 10.2, "resistivity_times_mean_free_path_1e-16_ohm_m2": 10.2, "lowest_plasma_frequency_eV": 6.28, "highest_plasma_frequency_eV": 7.59, "resistivity_times_mean_free_path_along_best_axis_1e-16_ohm_m2": 9.55, "resistivity_times_mean_free_path_along_worst_axis_1e-16_ohm_m2": 11.7}, "structure": {"cell": {"a": 3.99, "c": 4.38}, "sites": [["Ag", "2e", 0, 0.5, 0.5], ["Pt", "1a", 0, 0, 0], ["In", "1c", 0.5, 0.5, 0]], "relaxed_in": "r²SCAN", "starting_structure": "a calculated one from the Alexandria database"}, "ground_state": {"method": "r²SCAN", "program": "dft", "energy_above_hull_meV_per_atom": 96, "magnetic_order": "none"}, "notes_on_the_results": {"notes": ["The plasma frequency is 7.59 eV in the ab plane and 6.28 along c, with a root mean square of 7.18. On their own k-mesh, these sums have 0.33 states per eV and atom at the Fermi level.", "The resistivity times λ is 9.55 × 10⁻¹⁶ Ω m² in the ab plane and 11.7 along c, with a harmonic mean of 10.2."]}, "run_times": {"this_property": ["r²SCAN single point with band energies, 5 runs (4 atoms, 588 k-points): from 6 s (bands at 112 k-points) to 19 s (bands at 648 k-points) on 4 vCPUs, summing to 56 s.", "BoltzTraP2, band interpolation and Boltzmann transport, 3 runs (4 atoms, 3 bands): from 8 s (112 irreducible k-points) to 9 s (648 irreducible k-points) on 4 vCPUs (Intel Xeon), summing to 25 s.", "Together these used 5.4 vCPU-minutes."]}}